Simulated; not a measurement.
{"formula": "Ni4Al3Ge", "space_group": "R3", "property": "optical response and colour of a metal", "method": {"name": "r²SCAN", "program": "dft", "known_error": "In our tests on 21 metals, its reflectance near 633 nm missed the measured one by 4 percentage points in the median, but by 19 to 28 in copper, TiN and AuAl₂, and in an earlier test by 38 in VN."}, "notes": ["The spectrum is that of independent particles, without local fields or spin–orbit coupling. The free electrons' damping isn't calculated, but taken as 0.1 eV. The transitions between bands are smeared by 0.1 eV, and their lifetimes, which would smooth peaks and dips, are left out.", "A reflectance is a flat surface's at normal incidence, and the colour is that of its mirror reflection in daylight. They and ε are means over polarisations. The film is free-standing and has that mean ε, and the sunlight is AM1.5G. The sphere is far smaller than the wavelength, and a value for a range is a mean over photon energy. The dip is the lowest clear local minimum from 390 to 750 nm, and its place is only rough.", "The lowest plasmon is taken as the first energy at which ε₁ rises through zero with an ε₂ under 2, or under 5 if that zero is sharp. The strongest peak of energy loss can lie far higher. Over 8 eV ε₁ often grazes zero, so the plasmon can be many eV wide, and another zero could have counted. Its energy hasn't been tested against measurement."], "values": {"unscreened_plasma_energy_of_free_electrons_eV": 4.08, "least_unscreened_plasma_energy_over_polarisations_eV": 4.02, "polarisation_of_plasmon_and_onset": "none, as they are those of the mean ε", "lowest_plasmon_eV": 19.41, "interband_onset_eV": null, "reflectance_percent": {"450 nm": 51, "550 nm": 50, "633 nm": 54, "650 nm": 52}, "permittivity_at_633_nm": {"ε1": 7.4, "ε2": 25}, "dip_in_reflectance": {"wavelength_nm": 740, "reflectance_percent": 46}, "interband_ε2": {"0.5 eV": 6.4, "0.75 eV": 14, "1 eV": 32, "1.25 eV": 30, "1.5 eV": 20, "2 eV": 25, "3 eV": 14, "5 eV": 11}, "colour_CIELAB": {"L*": 77, "a*": 2, "b*": 0, "C*": 2}, "sunlight_absorbed_by_an_opaque_piece_percent": 47, "daylight_through_a_10_nm_film_percent": 22, "width_of_hyperbolic_range_eV": 0.0, "absorption_of_a_small_sphere_in_water_um2_per_um3": {"400 to 700 nm": 13, "700 to 1350 nm": 5.1}, "mean_interband_ε2_from_800_to_2500_nm": 22}, "structure": {"cell": {"a": 6.516, "c": 7.869}, "sites": [["Ni", "3a", 0, 0, 0], ["Ni", "9b", 0.0299, 0.2629, 0.4772], ["Al", "9b", 0.1086, 0.7078, 0.9073], ["Ge", "3a", 0, 0, 0.7018]], "relaxed_in": "r²SCAN", "starting_structure": "a calculated one, made by putting other elements into a structure from the Materials Project or the Crystallography Open Database and relaxing it with the learned potential PET-OMat"}, "ground_state": {"method": "r²SCAN", "program": "dft", "energy_above_hull_meV_per_atom": 29, "magnetic_order": "none"}, "notes_on_the_results": {"notes": ["The free electrons' plasma energy is 4.08 eV (4.0 across c and 4.2 along c). The mean ε₁ first rises through zero at 0.66 eV, but with an ε₂ of 15 that is too damped to count as a plasmon. The lowest zero that is sharp, or has little loss, is the plasmon at 19.41 eV.", "Up to 8 eV, the mean ε₂ of the transitions between bands has local peaks of 32 at 1.1 eV and 25 at 2.0 eV. It is already over 1 at 0.3 eV, the lowest energy that is looked at, so no onset is given. A clear window, in which it stays under 1 just above the plasmon, is looked for only where the plasmon lies under 5 eV.", "At 633 nm, depending on the polarisation, it reflects 51% across c and 58% along c, a contrast of 6 points by the unrounded values.", "Between 0.5 and 5 eV, a small sphere of it in water absorbs with its most prominent peak at 1.60 eV, where its cross-section for each volume is 7.9 μm² per μm³ and ε is 2.4 + 17i for the polarisation that absorbs most. By 5 eV that cross-section has risen further, to 43. The sphere's plasmon needs ε₁ near −3.5 and a small ε₂.", "From 2.71 eV to 3.07 eV, ε₁ is negative for one polarisation and positive for another, and that is the widest of several such stretches. But to count as hyperbolic it has to be larger in size than ε₂ in both, and no such range is 0.05 eV wide. Within that stretch it comes nearest at 2.92 eV, where ε is −0.51 + 15i across c and 0.67 + 15i along c."]}, "run_times": {"this_property": ["r²SCAN single point with independent-particle optics (8 atoms, 648 k-points, 52 empty bands, k·p interpolation between the k-points): 30 min on 4 vCPUs (Intel Xeon 6975P-C)."]}}